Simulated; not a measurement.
{"formula": "ZnO", "crystal": "ZnO", "space_group": "P6_3mc", "property": "how much a point defect lowers the lattice thermal conductivity", "of": {"defect": "C on O's site", "site": "2b (0.3333, 0.6667, 0.3793)", "charge": 3, "unpaired_electrons": 1, "guest's_distance_from_that_site_in_r²SCAN_Å": 1.32, "masses_amu": {"C": 12.0, "O": 16.0}, "1e20_per_cm3_as_percent_of_the_atoms": 0.12}, "series": ["Defects on O's site in ZnO, at a charge of +3, as scatterers of heat", "C on O's site in ZnO, at each charge, as a scatterer of heat", "C on O's site in different crystals, at a charge of +3, as a scatterer of heat"], "method": {"programs": "VASP 6.6.1 for the forces, phono3py 4.13 for three-phonon scattering and the Boltzmann equation, FourPhonon 1.3 for four-phonon scattering, and our own scripts for the sum over the three lowest branches, isotope scattering (by Tamura's formula), relaxations, force constants and T-matrix", "steps": ["The defect's spin and starting structure were taken from a separate search of ours in VASP, among several structures. ", "It was relaxed in r²SCAN in supercells of 72 and 192 sites, and from r²SCAN's structure in HSE06 and in PBEsol in 72, each at that method's own lattice constants, in a uniform background charge, with its spin held. Since one k-point can distort a defect in the small supercell, r²SCAN relaxed it there with 3 symmetric ones, and the force that one alone then leaves was taken out of the other two methods' relaxations. Its distances and stretching constants are given for the large supercell in r²SCAN, and for the small one in the other two. ", "In each of those, force constants were calculated for the guest and its first neighbours, and for any far-moved or spin-bearing atoms and their neighbours, by moves of ±0.02 Å, with symmetry used for equivalent atoms. HSE06 and PBEsol take the change from the small supercell to the large one from r²SCAN. Further out, to about 9 Å, the change in the force constants comes from the defect's strain and the pure crystal's third-order constants.", "Each phonon's rate of scattering is the T-matrix's, which holds to all orders for one defect in an endless crystal (after Mingo and others, 2010). It's averaged over the defect's orientations, multiplied by the concentration, and added to the phonon's other rates. A rate that is given for a frequency is a weighted mean over the phonons within about 12% of it, each scaled to it as the fourth power (or within about 20% and as the square, for the pure crystal's). So near a sharp resonance it can be far from the rate at that very frequency. Mass and bonds interfere, so their separate parts don't add up to the whole. A resonance here is a frequency at which one scattering channel's phase shift rises through an odd multiple of π/2, where that channel scatters as strongly as it can. It may be sharp or very broad, and is counted only if the shift goes on by at least 0.1π before it falls back. The shifts are found with the crystal's spectrum smoothed over about 0.2% of its highest frequency, so a resonance that needs a sharper feature of that spectrum, such as a flat band's edge, isn't counted. In 200 tests on coarser grids of frequencies and wavevectors, 96% gave the same result within 3%. In the others the lowest resonance moved by up to 60%, or was found on only one grid.", "The pure crystal was relaxed in each method, at 0 K and with no thermal expansion. HSE06's was relaxed in r²SCAN with the hybrid's change in the forces and stress added, as found in a supercell of 72 atoms.", "Its harmonic force constants come from moving each atom by ±0.02 Å, in r²SCAN in a supercell of 192 atoms. HSE06's and PBEsol's are those, plus the method's own difference from r²SCAN in 72 atoms. Each supercell has one k-point, away from Γ, and a cutoff of 420 eV. The dipoles' long-range part has VASP's Born charges in PBEsol, and the electronic permittivity in r²SCAN from our DFT code. It's multiplied by 1.09 in HSE06 and 0.88 in PBEsol, as fitted to their distant force constants.", "Its third- and fourth-order constants were fitted to the forces in small, randomly shaken supercells, in r²SCAN and in PBEsol. HSE06 has no fit of its own. It takes r²SCAN's, with the third order multiplied by 0.94, the ratio of the two methods' cubic forces in one shaken supercell.", "The conductivity is the lattice's alone, with three-phonon, four-phonon and natural isotope scattering, and is a mean over directions unless one is named. Relaxation times were summed over a mesh of 10,625 wavevectors, except in the three lowest branches, which our own script summed over 6,000 distinct ones that crowd towards Γ. There the three- and four-phonon rates are interpolated, with the three-phonon ones near Γ calculated on meshes two and four times as fine. For longer waves than were calculated, both are taken to fall as the square of the frequency. What the full solution of the Boltzmann equation adds to the relaxation times' result was taken from a mesh of 2,025 wavevectors, and the tunnelling between branches was added."], "known_error": "This method missed our pass mark against measurements at 300 K. For 11 impurities that give few free carriers, r²SCAN's added thermal resistivity is typically off by a factor of 1.6, either way, where the mark was 1.5. The worst three are off by 2.5 to 3, and the conductivity itself typically by 22%. Of 21 pairs of their samples that differ clearly, 15 are in the right order. A twelfth impurity gave no result. No oxide is in that check. It's much worse for dopants that give free carriers. For five in Si, 3C-SiC and GaN, the measured added resistivity is typically four times r²SCAN's, and can be far more, probably because the carriers' own scattering is left out. So these values aren't those of a crystal with that many free carriers. The change in the force constants is cut off beyond the nearest atoms, in every method alike. Against r²SCAN's own forces for a frozen sound wave, on ten dopants, that put the bonds' part of the scattering off by about 10% in the middle of the acoustic band, and by a typical factor of 1.5 (2.7 at worst) at the lowest frequencies tested, either way. Against published calculations of 12 defects, r²SCAN's added resistivity is within 40% for nine. For three shallow dopants it's about two to four times smaller than theirs, which we haven't explained."}, "structure": {"host": {"sites_in_r²SCAN": [["Zn", "2b", 0.3333, 0.6667, -0.0003], ["O", "2b", 0.3333, 0.6667, 0.3793]], "starting_structure": "a measured one from the Crystallography Open Database"}, "the_guest's_place_in_r²SCAN_as_fractions_of_the_cell": [0.536, 0.612, 0.587], "nearby_atoms_in_r²SCAN_in_Å_from_the_guest_with_x_along_a_and_y_in_the_plane_of_a_and_b": [["C", 0.0, 0.0, 0.0], ["O", 0.37, -0.38, 1.1], ["Zn", 1.1, -0.94, -1.4], ["Zn", -0.73, 2.05, -0.3], ["Zn", -1.14, 0.42, 2.43], ["O", -0.82, 2.15, 1.66], ["Zn", -2.68, -0.96, -0.29], ["O", 2.63, 0.19, -1.22], ["O", -2.45, -0.75, 1.6], ["O", 0.85, 2.9, -1.06], ["O", 0.92, -2.82, -1.22], ["Zn", 2.52, 2.02, -0.48], ["O", 2.46, 2.05, 1.51]]}, "notes": {"on all the methods": ["These values are for this defect alone, spread at random, with no clusters or precipitates. The higher concentrations may be far more than the crystal can dissolve.", "A charged defect comes with free carriers or with other defects that balance its charge, and their own scattering is left out, as is any heat that carriers conduct. For a shallow dopant, the free carriers can scatter more than the dopant does.", "The charge's pull on the ions is included only within the supercell. In 16 tests in r²SCAN, carrying it on to 11 Å by Coulomb's law typically raised the added resistivity by about 10% (from −4 to +21%), so it's probably a little low here, unless other charges screen that pull. The rates at the lowest frequencies typically rose by half, and at most nearly threefold, while some others fell. In 56 more tests it moved the lowest resonance by over 10% in about a tenth, and at most by a factor of two.", "Scattering by the defect's spin, or by its hopping between equivalent distortions, is left out.", "In r²SCAN the guest has moved 1.3 Å off the site of the O that it replaces, so it isn't a plain substitution, and is more like an interstitial beside a vacancy.", "Spin–orbit coupling is left out.", "In HSE06, the added resistivity at 1e20 per cm³ changes by 2% without the finest mesh of wavevectors, by relaxation times.", "The pure crystal's own force constants and scattering rates were calculated once beforehand, in 715 core-hours, which the runs below leave out.", "VASP prints its BRMIX warning once in a charged cell's first, rough run, since that starts from neutral atoms' density. That one is harmless."], "on HSE06": ["An atom beside the defect is held so loosely that it would move by 0.54 Å (root mean square) along its softest direction at 300 K, against 0.09 Å in the pure crystal. Harmonic force constants describe that poorly, so these values are rough."]}, "run_times": ["r²SCAN relaxation in VASP, 8 runs (72 to 192 atoms): 910 to 5,875 s each on 32 vCPUs (AMD EPYC, Intel Xeon).", "r²SCAN relaxation in VASP (72 atoms): 432 s on 16 vCPUs (AMD EPYC).", "r²SCAN force constants in VASP, 22 runs (72 atoms): 1,164 to 2,861 s each on 16 vCPUs (AMD EPYC, Intel Xeon).", "the change in the force constants, and the supercell's stability, 8 runs: 1 to 2 s each on 4 vCPUs (AMD EPYC).", "r²SCAN force constants in VASP, 22 runs (192 atoms): 5,290 to 13,232 s each on 32 vCPUs (AMD EPYC, Intel Xeon).", "the T-matrix, and the Boltzmann equation in phono3py, with no result, 2 runs: 34 s each on 16 vCPUs (AMD EPYC, Intel Xeon).", "HSE06 relaxation in VASP, 2 runs (72 atoms): 1,569 to 1,764 s each on 32 vCPUs (Intel Xeon).", "HSE06 single point, with the orbitals' phases, in VASP (72 atoms): 628 s on 32 vCPUs (AMD EPYC).", "HSE06 force constants in VASP, 19 runs (72 atoms): 2,443 to 4,127 s each on 32 vCPUs (AMD EPYC, Intel Xeon).", "the T-matrix, and the Boltzmann equation in phono3py: 166 s on 16 vCPUs (AMD EPYC).", "the scattering's phase shifts, for any resonances: 84 s on 16 vCPUs (Intel Xeon).", "PBEsol relaxation in VASP (72 atoms): 1,097 s on 16 vCPUs (Intel Xeon).", "PBEsol force constants in VASP, 5 runs (72 atoms): 893 to 3,845 s each on 16 vCPUs (AMD EPYC, Intel Xeon)."]}